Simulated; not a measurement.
{"formula": "Na2Sc2NpSe6", "space_group": "C2/m", "property": "electric field gradients and quadrupole couplings", "method": {"name": "r²SCAN+rVV10", "program": "dft", "known_error": "In our tests on 74 crystals, none a known magnet or with a U, 83 quadrupole couplings lay typically 10% from the measured ones, but small ones can be far off, and in four salts with nearly degenerate d orbitals Fe's Mössbauer splittings were mostly 1.6 to 3 times too large."}, "notes": ["The gradients are for atoms at rest. Vzz is the tensor's principal value of largest size. A coupling is the size of eQVzz/h, for the isotope's tabulated quadrupole moment Q (Stone, IAEA, INDC(NDS)-0833, 2021). A site's number counts its element's sites in the structure's order.", "Spin–orbit coupling is left out, which can move the gradients at and beside Np. In our tests it moved some heavy elements' by next to nothing, and Bi's in Bi₂Se₃ by over half.", "The gradients are those of the magnetic state, whose order, uneven filling of the orbitals or slight distortion can give a site a gradient or an asymmetry that the structure's symmetry forbids. Where it makes a site's atoms differ, the largest is given. An NQR line leaves out the hyperfine field of that order, which would split it.", "The remaining notes are on the crystal's structure and ground state.", "A partly filled 5f shell has several states in r²SCAN, and a calculation can end in one that is up to 0.1 eV per atom above the lowest, with another gap and another ranking of the magnetic orders.", "The ground state's moments on neptunium are the spins alone, without the orbital moments that spin–orbit coupling brings. The real moments on neptunium, and their order, may be quite different, or they may vanish.", "r²SCAN puts the filled 5f levels of neptunium too high and the empty ones too low, so the real gap may be much wider than r²SCAN's.", "r²SCAN+rVV10 can choose the wrong magnetic order, or give one to a crystal that really has none."], "caution": "Some of these results are doubtful; see the notes after them.", "structure": {"cell": {"a": 6.839, "b": 11.917, "c": 7.24, "beta": 108.26}, "sites": [["Na", "4g", 0, 0.1646, 0], ["Sc", "4h", 0, 0.333, 0.5], ["Np", "2c", 0, 0, 0.5], ["Se", "4i", 0.2701, 0, 0.2765], ["Se", "8j", 0.2446, 0.1716, 0.7231]], "relaxed_in": "r²SCAN+rVV10", "starting_structure": "a calculated one from the Alexandria database"}, "values": {"sites": {"Na": {"Vzz_1e21_V_per_m2": -0.174, "asymmetry": 0.16, "Vzz_axis": "at 46° to its shortest bond (to Se)", "isotope": "23Na", "quadrupole_coupling_size_MHz": 0.437, "highest_NQR_line_MHz": 0.219}, "Sc": {"Vzz_1e21_V_per_m2": 0.25, "asymmetry": 0.26, "isotope": "45Sc", "quadrupole_coupling_size_MHz": 1.31, "highest_NQR_line_MHz": 0.278}, "Np": {"Vzz_1e21_V_per_m2": null}, "Se1": {"Vzz_1e21_V_per_m2": -3.36, "asymmetry": 0.39}, "Se2": {"Vzz_1e21_V_per_m2": 2.25, "asymmetry": 0.96}}}, "ground_state": {"method": "r²SCAN+rVV10", "program": "dft", "energy_above_hull_meV_per_atom": 31, "magnetic_order": "antiferromagnetic"}, "notes_on_the_results": {"notes": ["In 10²¹ V/m², Vzz comes out as +10.6 (asymmetry 0.25) at Np. That isn't given as a value, since the f shell may be partly filled, and this calculation can't be relied on for which of its orbitals are filled.", "Where the asymmetry is near 1, Vzz's sign and axis say little."]}, "run_times": {"this_property": ["r²SCAN+rVV10 single point with electric field gradients (22 atoms, 80 k-points, spin-polarised): 3.9 min on 16 vCPUs (Intel Xeon)."]}}